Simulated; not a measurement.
{"formula": "Rb2TcI2Br4", "space_group": "C2/m", "property": "altermagnetism and spin splitting", "method": {"name": "r²SCAN+rVV10", "program": "dft", "known_error": "Its classing of a given order agreed with a second analysis for all 137 antiferromagnets in our tests, so it is as sure as the calculated order and structure."}, "notes": ["The values leave out spin–orbit coupling.", "The remaining notes are on the crystal's structure and ground state.", "Without a U, the gap in r²SCAN+rVV10 of a compound with moments on an open d shell can be several times too narrow.", "With spin–orbit coupling a gap in r²SCAN+rVV10 is usually too narrow, so it needn't be nearer the real one than the gap without.", "r²SCAN+rVV10 can choose the wrong magnetic order, or give one to a crystal that really has none."], "structure": {"cell": {"a": 13.174, "b": 7.555, "c": 7.584, "beta": 124.99}, "sites": [["Rb", "4i", 0.2501, 0, 0.7644], ["Tc", "2a", 0, 0, 0], ["I", "4i", 0.2532, 0, 0.2779], ["Br", "8j", 0.0115, 0.2358, 0.7768]], "relaxed_in": "r²SCAN+rVV10", "starting_structure": "a calculated one from the Alexandria database"}, "values": {"is_altermagnet": false, "largest_spin_moment_within_a_sphere_μB": 2.21}, "ground_state": {"method": "r²SCAN+rVV10", "program": "dft", "energy_above_hull_meV_per_atom": 9, "magnetic_order": "antiferromagnetic"}, "notes_on_the_results": {"notes": ["In the calculated order, spins are parallel out to 7.55 Å, and opposed in 2/3 of the Tc–Tc pairs at 7.59 Å and in all at 7.61 Å. The real crystal's pattern can be another.", "It isn't an altermagnet, since a translation takes one spin's atoms to the other's, which makes the two spins' bands the same at every k-point. None of the orders that were searched is one."]}}